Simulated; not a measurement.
{"material": "amorphous Sb₄₀Se₆₀", "family": "infrared chalcogenide glasses", "design": {"base": "Se", "second": "Sb", "second_percent": 40, "third": null, "third_percent": 0, "fourth": null, "fourth_percent": 0}, "nominal_atomic_percent": {"Sb": 40.0, "Se": 60.0}, "method": "One cell of this glass, which learned potentials quenched from the melt and DFT then relaxed. One cell's values scatter about the glass's. The melts were cooled under a load, which was chosen to bring six trial glasses near their measured densities. So fast a quench leaves more disorder than a real glass has, and the composition may really crystallise or unmix. VASP then calculated the cells in r²SCAN+rVV10 at one k-point, without spin. A cell counts as relaxed if no force is over 0.15 eV/Å. A learned potential proposes how the ions follow a strain or a field, and directions in which it slides are pinned. That can leave one cell's modulus a fifth too high. The moduli are Voigt's averages, an upper bound. Neighbours are counted within 0.4 Å of the sum of their covalent radii but not across four-membered rings, and their means are over the atoms. The mean bond length averages each kind of bond's median. The formation energy is from the elements' crystals and molecules, whose runs had their own cutoff and k-meshes, with no correction. The electrons' responses are plain r²SCAN's. The spectrum is of independent electrons on a finer mesh, with the empty bands raised by HSE06's shift. Tauc's line is fitted where α is 100,000 to 400,000 per cm. The index is at 1550 nm, from that spectrum alone. The index leaves out the defects' absorption, below the Tauc gap or under 0.25 eV in r²SCAN. A nearly gapless cell's index can be a fifth from the others'.", "check_against_measurements": {"summary": "Against measurements on chalcogenide films and glasses, this method's mean error, and its root-mean-square error in a change, were: density 3% low and 4% (32 cases, and 1 with no value); Young's modulus 14% low and 20% (32 cases); index 7% high and 11% (18 cases); dielectric constant κ 4% high and 24% (8 cases, and 2 with no value); Tauc gap 22% low and 29% (27 cases). Over amorphous materials of all sorts, they were 1% high and 2% for 50 bond lengths, and 1% high and 13% for 53 coordination numbers. Between like materials the Tauc gap did no better than predicting no change. There were too few cases to judge dielectric constant κ. No formation energy or thermal conductivity was compared.", "properties": {"density": {"bar": "met", "least_change_taken_as_resolved": "10%"}, "Young's modulus": {"bar": "missed, with an error in a change of 20%, against a bar of 13% and 44% for predicting no change", "least_change_taken_as_resolved": "22%"}, "refractive index": {"bar": "missed, with an error in a change of 11%, against a bar of 3.5% and 22% for predicting no change", "least_change_taken_as_resolved": "13%"}, "mean bond length": {"bar": "missed, with an error in a change of 2.7% among films, against a bar of 2% and 22% for predicting no change", "least_change_taken_as_resolved": "4%"}, "mean coordination number": {"bar": "missed, with an error in a change of 13% (15% among films), against a bar of 10% and 69% for predicting no change", "least_change_taken_as_resolved": "17%"}}, "failed": {"Tauc gap, between like materials": "an error in a change of 29%, against a bar of 9% and 24% for predicting no change"}}, "atoms_in_the_cell": {"Sb": 40, "Se": 60}, "density_g_per_cm3": 5.224, "youngs_modulus_gpa": 19.785, "mean_coordination": 2.6, "mean_bond_length_angstrom": 2.64, "formation_energy_ev_per_atom": -0.208, "static_dielectric_constant": 28.686, "refractive_index": 3.322, "tauc_gap_ev": 1.391, "bulk_modulus_gpa": 16.96, "shear_modulus_gpa": 7.577, "electronic_dielectric_constant": 10.823, "hse06_gap_between_levels_at_gamma_ev": 1.567, "failures": [], "structure_from_the_learned_potential": {"cubic_cell_side_angstrom": 14.398, "positions_angstrom": {"Sb": [[8.472, 6.165, 11.201], [13.646, 4.267, 12.211], [6.874, 6.313, 4.854], [4.505, 10.094, 1.844], [12.167, 13.703, 11.83], [13.796, 6.812, 3.552], [3.878, 3.322, 8.789], [5.613, 7.101, 9.214], [13.28, 14.156, 1.443], [4.165, 2.13, 2.308], [6.202, 5.737, 1.409], [0.691, 13.719, 4.467], [0.594, 12.433, 9.019], [11.438, 11.354, 8.42], [4.313, 8.814, 5.948], [7.735, 11.41, 6.777], [0.858, 10.575, 0.654], [3.234, 3.747, 13.357], [6.407, 2.352, 5.887], [10.412, 0.778, 6.719], [10.354, 9.854, 12.125], [1.534, 0.257, 12.31], [13.533, 8.189, 12.327], [9.536, 1.753, 3.074], [8.199, 13.039, 10.947], [4.193, 13.341, 6.068], [14.018, 5.444, 8.274], [10.117, 2.296, 11.061], [10.139, 5.329, 8.033], [14.34, 9.968, 6.107], [4.228, 13.698, 9.713], [10.524, 8.575, 5.467], [8.689, 11.252, 2.889], [6.37, 9.997, 11.874], [12.905, 3.163, 4.526], [6.693, 13.974, 0.685], [10.145, 7.57, 1.228], [8.415, 3.242, 14.099], [2.62, 7.269, 14.096], [2.364, 4.401, 5.41]], "Se": [[12.085, 3.772, 8.848], [10.113, 4.683, 12.66], [12.232, 9.672, 14.035], [10.474, 7.234, 9.935], [6.614, 11.582, 4.405], [13.054, 12.731, 6.954], [3.484, 1.754, 10.86], [2.47, 12.291, 11.088], [0.7, 4.054, 3.367], [12.089, 5.572, 5.122], [1.143, 0.706, 2.29], [4.387, 1.572, 14.092], [6.826, 11.295, 0.851], [1.016, 7.568, 5.468], [0.676, 3.374, 7.132], [4.597, 7.116, 3.912], [12.341, 8.865, 7.518], [8.252, 4.236, 9.367], [4.767, 5.037, 10.549], [10.792, 14.268, 4.317], [9.249, 14.301, 1.187], [6.424, 3.447, 2.705], [13.603, 12.099, 3.075], [2.569, 11.916, 4.594], [3.48, 7.105, 7.718], [11.765, 2.894, 2.173], [8.204, 10.539, 9.919], [6.893, 8.374, 6.511], [2.394, 14.28, 7.745], [3.332, 5.046, 1.278], [3.106, 11.864, 0.598], [1.384, 9.498, 12.645], [3.522, 2.076, 5.244], [4.426, 9.085, 10.445], [10.175, 11.137, 5.42], [9.615, 12.204, 13.041], [5.837, 4.763, 6.65], [5.531, 14.388, 2.982], [14.117, 0.681, 10.513], [0.968, 5.357, 10.562], [13.848, 6.21, 14.019], [1.492, 10.074, 8.155], [4.993, 8.45, 14.261], [10.618, 14.121, 9.765], [7.784, 1.614, 12.015], [5.004, 11.534, 7.751], [8.432, 8.624, 2.937], [8.935, 5.353, 1.839], [12.238, 9.013, 3.607], [12.957, 11.084, 10.524], [9.257, 3.033, 6.074], [1.949, 8.365, 1.941], [5.942, 1.746, 8.401], [6.406, 4.754, 13.409], [11.538, 1.596, 13.162], [0.759, 2.783, 13.77], [8.702, 8.251, 13.529], [8.079, 13.994, 7.234], [5.694, 12.494, 12.081], [14.294, 12.915, 13.745]]}}, "structure_relaxed_by_dft": {"cubic_cell_side_angstrom": 14.509, "positions_angstrom": {"Sb": [[8.53, 6.324, 11.26], [13.86, 4.344, 12.36], [6.786, 6.286, 4.893], [4.617, 10.124, 1.889], [12.262, 13.89, 11.861], [13.959, 6.856, 3.567], [3.97, 3.319, 8.965], [5.631, 7.153, 9.286], [13.59, 14.42, 1.263], [4.227, 2.232, 2.376], [6.367, 5.846, 1.431], [0.682, 13.886, 4.433], [0.622, 12.412, 9.128], [11.551, 11.326, 8.414], [4.191, 8.726, 6.012], [7.713, 11.424, 6.833], [0.955, 10.659, 0.687], [3.278, 3.78, 13.498], [6.366, 2.312, 5.923], [10.265, 0.621, 6.682], [10.462, 10.024, 12.206], [1.562, 0.146, 12.407], [13.673, 8.258, 12.445], [9.458, 1.854, 3.108], [8.31, 13.185, 10.983], [4.076, 13.266, 6.127], [14.279, 5.546, 8.443], [10.175, 2.406, 11.027], [10.402, 5.586, 8.152], [14.499, 10.029, 6.15], [4.323, 13.778, 9.835], [10.63, 8.67, 5.358], [8.776, 11.43, 3.0], [6.448, 10.141, 11.948], [12.961, 3.21, 4.684], [6.589, 14.066, 0.736], [10.23, 7.663, 1.218], [8.457, 3.296, 14.075], [2.748, 7.316, 14.212], [2.37, 4.318, 5.435]], "Se": [[12.272, 3.98, 9.072], [10.163, 4.777, 12.66], [12.339, 9.767, 14.097], [10.566, 7.441, 10.049], [6.648, 11.68, 4.447], [13.271, 12.736, 7.052], [3.622, 1.645, 10.993], [2.586, 12.386, 11.238], [0.624, 3.952, 3.435], [12.138, 5.674, 5.047], [1.412, 0.531, 2.211], [4.508, 1.642, 14.279], [6.888, 11.396, 0.934], [1.016, 7.573, 5.569], [0.737, 3.434, 7.273], [4.486, 7.046, 3.97], [12.44, 8.919, 7.512], [8.357, 4.54, 9.292], [5.0, 4.998, 10.664], [10.29, 14.21, 4.241], [9.112, 0.214, 0.986], [6.485, 3.555, 2.797], [13.481, 12.483, 3.04], [2.373, 11.883, 4.67], [3.457, 7.016, 7.867], [11.868, 2.741, 2.348], [8.281, 10.688, 9.998], [6.792, 8.355, 6.53], [2.333, 14.215, 7.863], [3.385, 5.12, 1.269], [3.235, 11.896, 0.605], [1.39, 9.592, 12.791], [3.495, 1.96, 5.301], [4.488, 9.163, 10.561], [10.275, 11.239, 5.439], [9.709, 12.373, 13.12], [5.732, 4.706, 6.67], [5.545, 0.05, 3.065], [14.288, 0.645, 10.576], [1.119, 5.39, 10.716], [14.077, 6.303, 14.164], [1.493, 10.049, 8.256], [5.122, 8.507, 14.384], [10.705, 14.304, 9.804], [7.807, 1.76, 11.965], [5.036, 11.472, 7.74], [8.599, 8.767, 3.027], [9.06, 5.419, 1.817], [12.466, 9.09, 3.587], [12.9, 11.122, 10.629], [9.236, 2.94, 6.134], [2.031, 8.443, 1.927], [6.001, 1.742, 8.455], [6.449, 4.895, 13.525], [11.597, 1.708, 13.117], [0.819, 2.797, 13.892], [8.788, 8.37, 13.67], [8.006, 13.979, 7.469], [5.801, 12.659, 12.174], [14.419, 12.916, 13.756]]}}, "run_times": ["melt and quench on a learned NEP in LAMMPS, and an anneal on PET-MAD-S 1.6, 6 runs (100 atoms): 774 to 1,370 s each on 4 vCPUs (AMD EPYC, Intel Xeon).", "r²SCAN+rVV10 relaxation in VASP, 6 runs (100 atoms): 333 to 1,267 s each on 16 vCPUs (AMD EPYC, Intel Xeon).", "r²SCAN response to a field in VASP, 3 runs (100 atoms): 1,428 to 6,536 s each on 16 vCPUs (AMD EPYC, Intel Xeon).", "r²SCAN+rVV10 force constants in VASP, 3 runs (100 atoms): 419 to 495 s each on 16 vCPUs (AMD EPYC, Intel Xeon).", "r²SCAN+rVV10 elastic constants in VASP, 6 runs (100 atoms): 641 to 1,276 s each on 16 vCPUs (AMD EPYC, Intel Xeon).", "HSE06 levels in VASP, 4 runs (100 atoms): 137 to 197 s each on 16 vCPUs (AMD EPYC, Intel Xeon).", "r²SCAN optical spectrum in VASP, 4 runs (100 atoms): 421 to 654 s each on 16 vCPUs (AMD EPYC, Intel Xeon).", "r²SCAN response to a field in VASP, with no result: 73 s on 16 vCPUs (Intel Xeon)."]}